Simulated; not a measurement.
{"formula": "Na3Ca3InP4", "space_group": "P6_3mc", "property": "surface energy and band edges", "of": {"face": "(1 1 -2 0)", "termination": "Na (out of NaCa), with P at 0.70 Å, Ca (out of NaCa) at 0.82 Å and NaCaInP2 at 2.76 Å beneath it as cut"}, "method": {"name": "r²SCAN on a slab, with HSE06 for the band edges that are marked so", "program": "dft", "known_error": "In our tests on ten faces, ionisation energies were on average 0.4 eV off in HSE06 and 0.8 in r²SCAN, and up to 1.1 and 1.7 too low (MgO), and seven faces' affinities 0.3 and 0.4 eV off on average, and up to 0.9 and 1.2; the surface energy is untested."}, "notes": ["The cut isn't flat, but goes round some atoms.", "The cut breaks 7.0 Ca–P (3.31 Å) and 7.0 Na–P (2.79 Å) bonds per nm², besides 3.5 Ca–In (3.27 Å) and 3.5 Ca–P (3.59 Å) contacts, for the two new faces together.", "The slab is bare and stoichiometric. A learned potential (PET-OMat) chose its cut and starting positions, from which r²SCAN relaxed it, with its middle held. A reconstruction may have been missed.", "The remaining notes are on the crystal's structure and ground state.", "The gap in r²SCAN is typically 20 to 30% too narrow, by our tests."], "values": {"surface_energy_J_per_m2": 0.54, "ionisation_energy_eV": 2.65, "electron_affinity_eV": 1.35, "ionisation_energy_hse06_eV": 2.84, "electron_affinity_hse06_eV": 1.18, "gap_at_face_eV": 1.3, "tensile_surface_stress_averaged_over_directions_N_per_m": -0.1, "outer_atoms_move_out_from_slab_middle_A": {"Na": -0.17}}, "structure": {"cell": {"a": 9.354, "c": 7.103}, "sites": [["Na", "6c", 0.1364, 0.8636, 0], ["Ca", "6c", 0.472, 0.528, 0.3372], ["In", "2b", "1/3", "2/3", 0.7171], ["P", "2b", "1/3", "2/3", 0.0799], ["P", "6c", 0.1862, 0.8138, 0.5988]], "relaxed_in": "r²SCAN", "starting_structure": "a measured one from the Crystallography Open Database", "slab": {"atoms": 110, "thickness_A": 23.4, "surface_cell": {"a": 7.1, "b": 16.2, "gamma": 90.0}}}, "ground_state": {"method": "r²SCAN", "program": "dft", "energy_above_hull_meV_per_atom": 5, "magnetic_order": "none"}, "run_times": {"this_property": ["The learned potential PET-OMat, first guess at the structure, which DFT may not use (22 atoms): 8 s on 4 vCPUs (Intel Xeon).", "The learned potential PET-OMat, screening and relaxations of candidate slabs, 3 runs (at most 128 atoms): from 65 s (1 face) to 6.0 min (12 faces) on 16 vCPUs, summing to 9.4 min.", "r²SCAN relaxation in a fixed cell, 6 runs (cell with vacuum): from 13 s (44 atoms, 6 k-points, 5 steps) to 3.4 min (132 atoms, 3 k-points, 4 steps) on 16 vCPUs, summing to 8.5 min.", "r²SCAN single point, 7 runs (cell with vacuum): from 16 s (88 atoms, 2 k-points) to 79 s (110 atoms, 6 k-points) on 16 vCPUs, summing to 5.3 min.", "r²SCAN single point, 5 runs: from 23 s (22 atoms, 3×3×3 k-mesh) to 67 s (66 atoms, 2 k-points, cell with vacuum) on 4 vCPUs (Intel Xeon), summing to 3.0 min.", "r²SCAN single point with band energies, 3 runs (cell with vacuum): from 43 s (66 atoms, 9 k-points, bands at 14 k-points) to 7.1 min (132 atoms, 3 k-points, bands at 10 k-points) on 16 vCPUs, summing to 12 min.", "r²SCAN single point with band energies, 2 runs (22 atoms, bands at 1 k-point): 25 s (36 k-points) and 27 s (3×3×3 k-mesh) on 4 vCPUs (Intel Xeon).", "HSE06 single point (22 atoms, 36 k-points): 39 s on 32 vCPUs (Intel Xeon).", "HSE06 single point, 3 runs (cell with vacuum): from 47 s (66 atoms, 2 k-points) to 7.7 min (88 atoms, 2 k-points) on 16 vCPUs, summing to 9.9 min.", "Together these used 13 vCPU-hours.", "These runs were for 3 cuts of its faces together."]}}